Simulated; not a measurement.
{"formula": "C4H2N5O6Rb", "space_group": "Pc", "property": "electronic permittivity and Born charges", "method": {"name": "HSE06 perturbation theory, with the ions held, on the structure from r²SCAN+rVV10", "program": "dft", "known_error": "In our tests of HSE06 on 19 crystals without moments, the electronic permittivity was typically 2% from the measured one, and at worst 35% too low, but no tested crystal was molecular or hydrogen-bonded."}, "notes": ["The indices and the reflectance, at normal incidence, hold well below the gap and above the vibrations, and the polarisability is by Clausius and Mossotti's relation. A single permittivity is a mean over directions, and the single index and the reflectance follow from the mean electronic permittivity. The principal indices are listed lowest first, and the birefringence is their spread.", "Tensors have x along a and y in the plane of a and b, and a Born tensor is that of the atom at its site's listed position, with a row for each direction of the field. An element's sites are numbered in the structure's order.", "The structure's stability wasn't tested in HSE06.", "The remaining notes are on the crystal's structure and ground state.", "The gap in r²SCAN+rVV10 is typically 20 to 30% too narrow, by our tests."], "values": {"electronic_permittivity": 2.67, "refractive_index": 1.63, "principal_refractive_indices": [1.549, 1.621, 1.724], "birefringence": 0.175, "reflectance_below_the_gap": 0.058, "electronic_polarisability_Å3_per_formula_unit": 18.0, "electronic_permittivity_tensor": [[2.46, 0, 0.18], [0, 2.63, 0], [0.18, 0, 2.91]], "born_charges_e": [{"site": "Rb", "mean": 1.38, "tensor": [[1.38, -0.09, 0.04], [-0.17, 1.2, -0.06], [0.04, -0.04, 1.57]]}, {"site": "C1", "mean": 1.87, "tensor": [[1.39, 0.98, 0.1], [1.01, 1.84, -0.33], [0.5, 0.07, 2.38]]}, {"site": "C2", "mean": 0.1, "tensor": [[0.27, 0.11, -0.32], [0.13, 0.29, -0.31], [-0.29, -0.35, -0.26]]}, {"site": "C3", "mean": 0.41, "tensor": [[0.18, -0.02, -0.12], [-0.07, 0.26, 0.14], [-0.14, 0.18, 0.79]]}, {"site": "C4", "mean": -0.48, "tensor": [[-0.94, -1.13, 0.07], [-0.98, -1.44, -0.2], [0.09, -0.42, 0.96]]}, {"site": "O1", "mean": -1.34, "tensor": [[-1.28, -0.96, -0.15], [-1.01, -1.85, -0.17], [-0.12, -0.02, -0.89]]}, {"site": "O2", "mean": -1.1, "tensor": [[-1.34, -0.75, -0.51], [-0.78, -1.07, -0.3], [-0.37, -0.19, -0.89]]}, {"site": "O3", "mean": -1.02, "tensor": [[-0.56, -0.18, 0.26], [-0.13, -0.78, 0.79], [-0.04, 0.49, -1.73]]}, {"site": "O4", "mean": -1.39, "tensor": [[-1.26, 1.18, 0.15], [1.07, -2.05, -0.32], [-0.03, -0.1, -0.86]]}, {"site": "O5", "mean": -1.05, "tensor": [[-0.67, 0.18, -0.66], [0.2, -0.63, 0.41], [-0.34, 0.07, -1.86]]}, {"site": "O6", "mean": -1.21, "tensor": [[-0.83, -0.17, -0.03], [-0.21, -0.93, 0.26], [-0.2, 0.03, -1.88]]}, {"site": "N1", "mean": -0.27, "tensor": [[-0.32, -0.04, 0.26], [-0.13, -0.31, 0.34], [0.46, 0.54, -0.18]]}, {"site": "N2", "mean": -0.67, "tensor": [[-0.52, 0.11, -0.09], [0.18, -0.55, 0.03], [-0.06, -0.04, -0.93]]}, {"site": "N3", "mean": -0.3, "tensor": [[-0.16, 0.1, -0.01], [-0.02, -0.11, 0.07], [-0.38, 0.39, -0.61]]}, {"site": "N4", "mean": 1.89, "tensor": [[1.88, 1.47, -0.26], [1.28, 2.03, -0.94], [0.28, -0.34, 1.77]]}, {"site": "N5", "mean": 2.0, "tensor": [[1.59, -1.65, 0.69], [-1.57, 2.52, -0.4], [0.33, -0.19, 1.89]]}, {"site": "H1", "mean": 0.25, "tensor": [[0.22, -0.05, -0.06], [-0.05, 0.31, 0.06], [-0.08, 0.09, 0.22]]}, {"site": "H2", "mean": 0.93, "tensor": [[0.98, -0.69, 0.64], [-0.73, 1.27, -0.83], [0.36, -0.38, 0.53]]}]}, "structure": {"cell": {"a": 7.883, "b": 5.096, "c": 12.103, "beta": 119.73}, "sites": [["Rb", "2a", -0.0052, 0.2073, 0.001], ["C", "2a", 0.0474, 0.2539, 0.7171], ["C", "2a", 0.2156, 0.4119, 0.8086], ["C", "2a", 0.4372, 0.3053, 0.384], ["C", "2a", 0.5558, 0.4116, 0.6111], ["O", "2a", 0.0074, 0.0602, 0.7727], ["O", "2a", 0.3358, 0.1239, 0.6045], ["O", "2a", 0.6038, 0.1724, 0.7852], ["O", "2a", 0.7126, 0.2214, 0.1098], ["O", "2a", 0.8026, 0.4062, 0.2933], ["O", "2a", 0.9561, 0.3005, 0.6032], ["N", "2a", 0.2943, 0.375, 0.9324], ["N", "2a", 0.2977, 0.3926, 0.2742], ["N", "2a", 0.4374, 0.4428, 0.4804], ["N", "2a", 0.497, 0.2272, 0.6716], ["N", "2a", 0.6958, 0.4028, 0.1764], ["H", "2a", 0.5379, 0.1476, 0.3992], ["H", "2a", 0.8891, 0.0419, 0.2088]], "relaxed_in": "r²SCAN+rVV10", "starting_structure": "a measured one from the Crystallography Open Database"}, "ground_state": {"method": "r²SCAN+rVV10", "program": "dft", "energy_above_hull_meV_per_atom": 517, "magnetic_order": "none"}, "run_times": {"this_property": ["HSE06 single point (36 atoms, 9 k-points): 15 s on 16 vCPUs (Intel Xeon).", "HSE06 DFPT permittivity and Born charges with their ground state (36 atoms, 9 k-points, further k-points of its own for the field's response): 2.2 min on 16 vCPUs (Intel Xeon).", "Together these used 39 vCPU-minutes."]}}